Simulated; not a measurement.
{"formula": "Na6ICl5", "space_group": "C2/m", "property": "band gap", "method": {"name": "HSE06, without phonons or spin–orbit coupling, but for the values that name the coupling", "program": "dft"}, "notes": ["The change that spin–orbit coupling makes to the gap is from HSE06 made self-consistent with it.", "Coordinates of k are in the reciprocal axes of the conventional cell."], "structure": {"cell": {"a": 7.023, "b": 12.153, "c": 7.008, "beta": 109.55}, "sites": [["Na", "4i", 0.267, 0, 0.738], ["Na", "8j", 0.2358, 0.3221, 0.7423], ["I", "2a", 0, 0, 0], ["Cl", "2d", 0, 0.5, 0.5], ["Cl", "4g", 0, 0.3336, 0], ["Cl", "4h", 0, 0.1654, 0.5]], "relaxed_in": "r²SCAN+rVV10", "starting_structure": "a calculated one from the Alexandria database"}, "values": {"band_gap_eV": 5.55, "gap_type": "direct", "valence_top_at": "Γ", "conduction_bottom_at": "Γ", "least_direct_gap_eV": 5.55, "band_gap_with_spin_orbit_eV": 5.33, "least_direct_gap_with_spin_orbit_eV": 5.33}, "ground_state": {"method": "r²SCAN+rVV10", "program": "dft", "energy_above_hull_meV_per_atom": 26, "band_gap_eV": 5.03, "band_gap_with_spin_orbit_eV": 4.83, "magnetic_order": "none"}, "notes_on_the_results": {"notes": ["The valence bands are as high at the zone-boundary point k = (0, 1, 0), to within 0.01 eV."], "on_the_method": {"known_error": "In our tests on ten ionic halides to which it gave 4 to 6 eV, HSE06 was 1.1 to 2.6 eV narrower than the measured band gap."}}, "run_times": {"this_property": ["HSE06 single point with band energies, 2 runs (12 atoms): 18 s (18 k-points, bands at 1 k-point) and 27 s (3×3×3 k-mesh, bands at 6 k-points) on 16 vCPUs (Intel Xeon).", "HSE06+SOC single point with band energies (12 atoms, 18 k-points, bands at 1 k-point): 69 s on 16 vCPUs (Intel Xeon).", "Together these used 30 vCPU-minutes."]}}